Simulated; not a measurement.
{"formula": "TiGeMoO6", "space_group": "P-31c", "property": "orbital make-up of the electronic states", "method": {"name": "r²SCAN+U (U = 1.4 eV on Ti and 2.7 eV on Mo), with Löwdin's projections of the states", "program": "our DFT code", "known_error": "In our tests on eleven compounds of Cr to Ni, VASP's U, which acts on other orbitals than our DFT code's, gave the d states 1 to 9 points more of the valence edge, in one made the lowest empty state another band's, and moved the d states' centre up by up to 0.4 eV and the anion's p down by up to 0.6 in the five where those were compared, while another choice of orbitals often changes a share by 10 to 60% of itself."}, "notes": ["Our DFT code projects the states on free atoms' orbitals, made orthogonal by Löwdin's method, and our own script averages over energy, so counts and shares are approximate.", "A shell's centre is the mean energy of the middle 80% of its filled states, over all its element's atoms, and its marks are the means around their 10% and 90% points. Its count includes its share of the bonds, so a formally empty shell has one too.", "What a shell has below the lowest energy that is counted, as in the 2s bands of N, O and F, is left out, so its count can be short.", "Energies are from the valence-band top, and states are counted down to −12 eV, or −17 for Ge 4s. A shell may have gaps between its marks, so its centre is a mean and needn't be a level. Weight in a distant band can pull a mark far out, and the centre too.", "The U lowers the filled states of the shell that it acts on and raises the empty ones, so these figures depend on its size.", "The shares of the highest filled and the lowest empty state are means over any states that are degenerate with them. Those within 0.3 eV can differ, since a flatter band nearby can outweigh that state.", "The rest of the states lies in shells that aren't named, such as most elements' outer s, or in no orbital, as between the atoms. Most metals' empty p shells aren't projected on, so their neighbours' counts and shares take in part of that weight.", "The remaining notes are on the crystal's structure and ground state.", "The gap in r²SCAN+U may be too narrow, but a U on Mo or W can also open a gap in a crystal that is really a metal.", "r²SCAN+U can choose the wrong magnetic order, or give one to a crystal that really has none."], "caution": "The crystal's structure or ground state is in some doubt; see the notes after the results.", "structure": {"cell": {"a": 4.93, "c": 8.86}, "sites": [["Ti", "2c", "1/3", "2/3", 0.25], ["Ge", "2d", "2/3", "1/3", 0.25], ["Mo", "2b", 0, 0, 0], ["O", "12i", 0.01, 0.3471, 0.6334]], "relaxed_in": "r²SCAN+U (U = 1.4 eV on Ti and 2.7 eV on Mo)", "starting_structure": "a calculated one from the Alexandria database"}, "values": {"filled_shells": {"Ti 3d": {"electrons_per_atom": 1.8, "centre_eV": -4.25, "lower_mark_eV": -6.5, "upper_mark_eV": -1.7}, "Ge 4s": {"electrons_per_atom": 0.6, "centre_eV": -8.54, "lower_mark_eV": -8.9, "upper_mark_eV": -5.0}, "Ge 4p": {"electrons_per_atom": 0.9, "centre_eV": -5.77, "lower_mark_eV": -6.7, "upper_mark_eV": -3.4}, "Mo 4d": {"electrons_per_atom": 3.7, "centre_eV": -3.48, "lower_mark_eV": -6.4, "upper_mark_eV": -0.3}, "O 2p": {"electrons_per_atom": 4.9, "centre_eV": -3.65, "lower_mark_eV": -6.5, "upper_mark_eV": -1.6}}, "shares_within_0.3_eV_of_the_valence_band_top_percent": {"O 2p": 49, "Mo 4d": 44, "Ti 3d": 4, "Ge 4p": 1, "the rest": 2}, "shares_within_0.3_eV_of_the_conduction_band_bottom_percent": {"Mo 4d": 61, "Ti 3d": 18, "O 2p": 18, "Ge 4p": 1, "the rest": 2}, "shares_of_the_highest_filled_state_percent": {"O 2p": 50, "Mo 4d": 44, "Ti 3d": 3, "Ge 4p": 1, "the rest": 2}, "shares_of_the_lowest_empty_state_percent": {"Mo 4d": 62, "Ti 3d": 22, "O 2p": 11, "Ge 4s": 1, "Ge 4p": 1, "the rest": 2}}, "ground_state": {"method": "r²SCAN+U", "program": "our DFT code", "energy_above_hull_meV_per_atom": 80, "magnetic_order": "antiferromagnetic"}, "notes_on_the_results": {"notes": ["The remaining notes are on the crystal's structure and ground state.", "The electrons with a U may settle in several states, and this is the lowest that a search found in this cell."]}, "run_times": {"this_property": ["Our DFT code, r²SCAN+U single point with density of states (36 atoms, 45 k-points, 539-point k-mesh for the density of states, spin-polarised): 4.8 min on 16 vCPUs (AMD EPYC)."]}}